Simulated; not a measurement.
{"material": "amorphous SiZnO₃ on 4H-SiC", "family": "amorphous insulators on GaN and silicon carbide", "design": {"channel": "4H-SiC", "host": "Si", "guest": "Zn", "share": 0.5, "nitrogen": 0}, "what": "one cell of amorphous SiZnO₃", "formula": "Zn25O75Si25", "method": "Quenched from the melt with the learned potential PET-MAD, which also gave the vibrations, and relaxed with its cell in r²SCAN (our DFT code). The gap with vibrations is from one snapshot, so its difference from the gap at rest is noisy. A gap is at Γ. It passes over one filled level for every 20 anions, and up to as many empty ones that are spread over fewer than ten atoms. The optical permittivity is from r²SCAN in VASP.", "check_against_measurements": {"summary": "Barriers for holes were compared with 18 photoemission values from three groups, mostly of simple oxides on GaN. A change of insulator within one group's values was 0.63 eV off, against 1.03 eV for predicting no change, but among the metal oxides alone it was hardly better than predicting no change. Barriers for electrons failed the same check (1.6 eV off, no better than no change), and oxynitrides, the interface's own dipole and the other properties are unchecked.", "properties": {"barrier for holes": {"bar": "missed, with an error in a change of 0.63 eV, where 0.5 was allowed and predicting no change gives 1.03", "least_change_taken_as_resolved": "0.65 eV"}}, "failed": {"barrier for electrons": "an error in a change of 1.63 eV, against a bar of 0.50 and 1.60 for predicting no change"}}, "known_limit": "Against 12 measured cases on GaN and SiC, ten of this method's conduction edges were within about 0.8 eV, as often high as low. MgO's was about 3 eV too low, and that of an oxide of Al and Ti 1.5 eV too high. So a change in the barrier for electrons between insulators was no better than predicting none.", "caveats": ["By our own rule, a cell is partly crystallised if its cations' strongest Bragg peak is over half a perfect crystal's. Glassy ones have 0.15 to 0.4 of it, and some lie between.", "The hybrid's gaps of these glasses can miss those of real films by about 2 eV either way. Silica's is 9.9 eV against a measured 8.9 (Afanas'ev and Stesmans, 2000), and MgO's barriers on GaN are 2.3 eV for holes and 0.1 for electrons, against a measured 1.2 and 2.8 (Supardan and colleagues, 2019)."], "quench_ps": 15.3, "partly_crystallised": false, "density_g_cm3": 3.348, "optical_permittivity_zz": 2.618, "gap_ev": {"r2scan": 3.276, "hse06": 4.559, "dielectric_dependent_pbe0": 6.675, "dielectric_dependent_pbe0_with_vibrations": 6.55}, "cations": {"Si": {"anions_around": 4.0, "median_bond_angstrom": 1.624}, "Zn": {"anions_around": 3.76, "median_bond_angstrom": 1.968}}, "largest_force_left_ev_angstrom": 0.062, "structure_from_learned_potential": {"lattice_angstrom": [[12.089, 0.0, 0.0], [0.0, 12.089, 0.0], [0.0, 0.0, 12.089]], "sites_fractional": [["Si", 0.5485, 0.7138, 0.4949], ["O", 0.6499, 0.4435, 0.6091], ["O", 0.8658, 0.8671, 0.2687], ["O", 0.9121, 0.119, 0.4398], ["Zn", 0.1235, 0.597, 0.6151], ["Si", 0.8064, 0.9439, 0.1755], ["O", 0.0247, 0.1967, 0.0279], ["Zn", 0.8889, 0.5329, 0.4296], ["Zn", 0.5517, 0.0818, 0.7368], ["Zn", 0.7787, 0.1563, 0.8424], ["Zn", 0.8118, 0.7757, 0.5356], ["O", 0.8511, 0.0965, 0.6956], ["O", 0.8682, 0.2848, 0.7891], ["O", 0.9998, 0.4649, 0.3345], ["O", 0.8699, 0.2943, 0.259], ["Si", 0.3322, 0.7198, 0.89], ["Zn", 0.786, 0.1946, 0.3784], ["O", 0.9656, 0.6839, 0.7404], ["Si", 0.8846, 0.7328, 0.2839], ["Zn", 0.282, 0.4808, 0.7948], ["O", 0.4234, 0.746, 0.9876], ["Zn", 0.2653, 0.0999, 0.5358], ["O", 0.71, 0.0291, 0.4829], ["O", 0.1216, 0.0826, 0.4852], ["O", 0.8987, 0.0427, 0.9201], ["O", 0.7425, 0.4781, 0.4074], ["O", 0.6198, 0.1601, 0.8619], ["Zn", 0.0773, 0.7684, 0.0995], ["O", 0.3786, 0.7458, 0.7699], ["O", 0.0558, 0.3668, 0.159], ["Zn", 0.9218, 0.8852, 0.9733], ["O", 0.3904, 0.4233, 0.0844], ["O", 0.298, 0.1652, 0.7845], ["Zn", 0.2091, 0.7669, 0.4428], ["O", 0.1357, 0.741, 0.5732], ["O", 0.7862, 0.8759, 0.0618], ["O", 0.4404, 0.2701, 0.2669], ["O", 0.0741, 0.9202, 0.0177], ["O", 0.4917, 0.0659, 0.2513], ["Si", 0.348, 0.0805, 0.8758], ["Zn", 0.9649, 0.0215, 0.7664], ["O", 0.3787, 0.1453, 0.4236], ["O", 0.5715, 0.2909, 0.0414], ["Zn", 0.0376, 0.8182, 0.6688], ["Si", 0.6719, 0.5268, 0.9145], ["Si", 0.4807, 0.7576, 0.1077], ["Zn", 0.9158, 0.6394, 0.8941], ["Si", 0.8651, 0.3903, 0.8676], ["Si", 0.5178, 0.4128, 0.0785], ["Zn", 0.2597, 0.4887, 0.0333], ["O", 0.5584, 0.6427, 0.3879], ["O", 0.4359, 0.9988, 0.8188], ["O", 0.887, 0.0497, 0.1425], ["O", 0.1978, 0.6045, 0.1354], ["O", 0.7412, 0.4116, 0.9118], ["O", 0.9566, 0.7326, 0.0034], ["Si", 0.6865, 0.3931, 0.4903], ["O", 0.213, 0.8153, 0.1789], ["O", 0.5773, 0.4267, 0.207], ["Si", 0.8999, 0.5829, 0.6823], ["Si", 0.9118, 0.1235, 0.0301], ["O", 0.5964, 0.696, 0.127], ["O", 0.2441, 0.0145, 0.9261], ["O", 0.7592, 0.2836, 0.5167], ["O", 0.8071, 0.2066, 0.0137], ["Si", 0.0336, 0.1754, 0.457], ["Si", 0.5617, 0.3202, 0.2902], ["O", 0.1684, 0.4727, 0.6852], ["Si", 0.3904, 0.1444, 0.2892], ["Si", 0.1567, 0.9138, 0.9129], ["O", 0.6191, 0.5507, 0.794], ["O", 0.9008, 0.878, 0.6119], ["O", 0.651, 0.8112, 0.503], ["O", 0.3969, 0.7027, 0.199], ["Zn", 0.1424, 0.3392, 0.615], ["O", 0.063, 0.2545, 0.351], ["Zn", 0.4707, 0.2387, 0.5067], ["O", 0.4783, 0.2051, 0.6585], ["Si", 0.5672, 0.0, 0.1663], ["Si", 0.0565, 0.3309, 0.0283], ["O", 0.4191, 0.1546, 0.9635], ["Zn", 0.8701, 0.2471, 0.6308], ["Zn", 0.7554, 0.2632, 0.1469], ["O", 0.0822, 0.9229, 0.7954], ["O", 0.0179, 0.262, 0.5641], ["Si", 0.391, 0.9028, 0.4772], ["O", 0.576, 0.5071, 0.0032], ["Si", 0.2651, 0.6943, 0.2132], ["Si", 0.6151, 0.9469, 0.5207], ["O", 0.2917, 0.5913, 0.9027], ["Si", 0.5512, 0.1719, 0.9788], ["O", 0.6634, 0.2345, 0.274], ["Si", 0.9937, 0.3418, 0.2756], ["O", 0.4992, 0.8898, 0.1321], ["O", 0.9506, 0.3951, 0.9689], ["O", 0.0071, 0.7061, 0.2385], ["O", 0.5771, 0.9529, 0.6491], ["Zn", 0.2566, 0.9537, 0.2339], ["O", 0.2962, 0.8897, 0.3839], ["O", 0.8934, 0.4997, 0.7899], ["Zn", 0.0917, 0.5704, 0.2608], ["O", 0.3838, 0.3708, 0.7675], ["O", 0.2811, 0.2598, 0.597], ["O", 0.7564, 0.6267, 0.9422], ["O", 0.7915, 0.6612, 0.2182], ["Zn", 0.4191, 0.8815, 0.7108], ["O", 0.2204, 0.7959, 0.9141], ["O", 0.562, 0.6445, 0.6086], ["O", 0.339, 0.9612, 0.5862], ["Si", 0.648, 0.5641, 0.6664], ["O", 0.687, 0.9789, 0.2249], ["O", 0.5074, 0.958, 0.4402], ["Si", 0.3611, 0.2572, 0.7083], ["O", 0.773, 0.6219, 0.6483], ["O", 0.2242, 0.6539, 0.3357], ["O", 0.5663, 0.3489, 0.4274], ["O", 0.1661, 0.3742, 0.972], ["Zn", 0.853, 0.015, 0.5502], ["O", 0.4295, 0.7764, 0.5128], ["Zn", 0.7484, 0.7194, 0.0711], ["Zn", 0.6431, 0.6148, 0.2643], ["O", 0.5973, 0.0758, 0.0599], ["O", 0.2805, 0.103, 0.2299], ["O", 0.961, 0.5342, 0.5762], ["O", 0.8749, 0.6973, 0.4139]]}, "structure_after_r2scan": {"lattice_angstrom": [[12.054, -0.278, -0.165], [-0.278, 12.109, 0.231], [-0.165, 0.231, 12.029]], "sites_fractional": [["Si", 0.5513, 0.7122, 0.4926], ["O", 0.6453, 0.4442, 0.5959], ["O", 0.8578, 0.8591, 0.2758], ["O", 0.9114, 0.1256, 0.456], ["Zn", 0.1266, 0.6095, 0.6238], ["Si", 0.803, 0.9389, 0.1797], ["O", 0.0284, 0.1941, 0.0391], ["Zn", 0.8896, 0.525, 0.4326], ["Zn", 0.5466, 0.0986, 0.7249], ["Zn", 0.7755, 0.1548, 0.8473], ["Zn", 0.8078, 0.7728, 0.5304], ["O", 0.8492, 0.1012, 0.7043], ["O", 0.8548, 0.2931, 0.7936], ["O", 0.997, 0.4595, 0.3384], ["O", 0.8743, 0.2816, 0.2649], ["Si", 0.3346, 0.7239, 0.8924], ["Zn", 0.7758, 0.1846, 0.3903], ["O", 0.971, 0.6844, 0.735], ["Si", 0.8864, 0.7277, 0.2885], ["Zn", 0.2971, 0.4879, 0.7991], ["O", 0.4241, 0.7477, 0.9944], ["Zn", 0.2623, 0.064, 0.5151], ["O", 0.707, 0.0381, 0.4796], ["O", 0.1158, 0.0875, 0.517], ["O", 0.9021, 0.0429, 0.9269], ["O", 0.7398, 0.4744, 0.3946], ["O", 0.6175, 0.165, 0.8601], ["Zn", 0.0786, 0.7626, 0.1005], ["O", 0.3883, 0.7474, 0.774], ["O", 0.0612, 0.3638, 0.1675], ["Zn", 0.9221, 0.887, 0.9867], ["O", 0.3923, 0.4238, 0.0837], ["O", 0.2948, 0.1804, 0.7622], ["Zn", 0.1891, 0.7653, 0.4284], ["O", 0.1239, 0.7498, 0.5644], ["O", 0.7814, 0.8728, 0.0663], ["O", 0.4399, 0.2629, 0.2587], ["O", 0.0826, 0.9136, 0.0155], ["O", 0.4876, 0.0594, 0.2508], ["Si", 0.341, 0.0933, 0.8571], ["Zn", 0.9633, 0.0258, 0.7744], ["O", 0.3686, 0.1386, 0.4168], ["O", 0.5683, 0.2918, 0.0382], ["Zn", 0.0339, 0.8277, 0.6603], ["Si", 0.6762, 0.5258, 0.9131], ["Si", 0.4852, 0.75, 0.1157], ["Zn", 0.911, 0.6561, 0.8864], ["Si", 0.8652, 0.3925, 0.8768], ["Si", 0.5187, 0.4118, 0.0736], ["Zn", 0.2609, 0.4901, 0.0382], ["O", 0.5767, 0.6447, 0.3899], ["O", 0.4255, 0.013, 0.8033], ["O", 0.8942, 0.0405, 0.149], ["O", 0.1943, 0.5963, 0.1387], ["O", 0.75, 0.4173, 0.9343], ["O", 0.9492, 0.731, 0.0107], ["Si", 0.683, 0.3898, 0.4838], ["O", 0.2231, 0.8047, 0.1702], ["O", 0.5825, 0.424, 0.2023], ["Si", 0.9015, 0.5801, 0.6822], ["Si", 0.9136, 0.1205, 0.0372], ["O", 0.599, 0.6886, 0.134], ["O", 0.2372, 0.0249, 0.9103], ["O", 0.7593, 0.2871, 0.5186], ["O", 0.8078, 0.1984, 0.0196], ["Si", 0.0346, 0.1816, 0.4762], ["Si", 0.5631, 0.314, 0.2848], ["O", 0.179, 0.4858, 0.6877], ["Si", 0.3873, 0.1366, 0.2823], ["Si", 0.1574, 0.9143, 0.9061], ["O", 0.6284, 0.5299, 0.7871], ["O", 0.8922, 0.8784, 0.611], ["O", 0.6482, 0.8188, 0.5089], ["O", 0.4004, 0.6888, 0.2052], ["Zn", 0.1531, 0.3572, 0.6095], ["O", 0.0704, 0.2562, 0.3657], ["Zn", 0.4328, 0.2616, 0.4947], ["O", 0.4808, 0.2245, 0.6489], ["Si", 0.5645, 0.9988, 0.1686], ["Si", 0.0624, 0.3279, 0.0371], ["O", 0.414, 0.1629, 0.9484], ["Zn", 0.8721, 0.2558, 0.6375], ["Zn", 0.7606, 0.2575, 0.1504], ["O", 0.0743, 0.9222, 0.7923], ["O", 0.0234, 0.2707, 0.577], ["Si", 0.3885, 0.8875, 0.4701], ["O", 0.576, 0.5091, 0.9965], ["Si", 0.2683, 0.6845, 0.2149], ["Si", 0.6117, 0.9522, 0.5208], ["O", 0.2867, 0.596, 0.9058], ["Si", 0.5464, 0.1755, 0.9733], ["O", 0.6624, 0.231, 0.2735], ["Si", 0.9971, 0.3366, 0.2832], ["O", 0.5022, 0.8813, 0.1433], ["O", 0.958, 0.3892, 0.9737], ["O", 0.0133, 0.7129, 0.2513], ["O", 0.5763, 0.9641, 0.6489], ["Zn", 0.2604, 0.9458, 0.2153], ["O", 0.289, 0.8889, 0.3767], ["O", 0.8913, 0.5046, 0.7977], ["Zn", 0.0872, 0.5684, 0.2638], ["O", 0.3976, 0.382, 0.7746], ["O", 0.301, 0.307, 0.5812], ["O", 0.7521, 0.6371, 0.9325], ["O", 0.8005, 0.6492, 0.2174], ["Zn", 0.4268, 0.8854, 0.7133], ["O", 0.2271, 0.8034, 0.9052], ["O", 0.5623, 0.6429, 0.6104], ["O", 0.3369, 0.9377, 0.5797], ["Si", 0.6495, 0.5584, 0.6597], ["O", 0.6884, 0.9838, 0.2245], ["O", 0.5027, 0.9552, 0.4387], ["Si", 0.3705, 0.2797, 0.6992], ["O", 0.7757, 0.6195, 0.6428], ["O", 0.224, 0.6478, 0.3386], ["O", 0.5631, 0.3433, 0.4198], ["O", 0.1727, 0.3696, 0.9793], ["Zn", 0.8467, 0.0186, 0.5625], ["O", 0.428, 0.762, 0.4965], ["Zn", 0.7476, 0.7119, 0.0715], ["Zn", 0.6539, 0.5933, 0.2715], ["O", 0.5843, 0.0754, 0.0573], ["O", 0.2778, 0.0952, 0.2163], ["O", 0.9595, 0.5252, 0.5823], ["O", 0.874, 0.6899, 0.4193]]}, "run_times": ["r²SCAN and HSE06 on the channel's crystal in our DFT code (8 atoms): 8 s on 16 vCPUs (Intel Xeon).", "melt, quench and vibrations of the glass with PET-MAD, 6 runs (125 atoms): 3,108 to 3,259 s each on 4 vCPUs (AMD EPYC).", "r²SCAN relaxation of the glass in our DFT code, 6 runs (125 atoms): 172 to 608 s each on 16 vCPUs (AMD EPYC, Intel Xeon).", "levels of the glass in our DFT code, once with HSE06 and twice with dielectric-dependent PBE0, 6 runs (125 atoms): 510 to 662 s each on 16 vCPUs (AMD EPYC, Intel Xeon).", "melt and quench of the insulator on the channel with PET-MAD, 10 runs (295 atoms): 763 to 2,133 s each on 16 vCPUs (AMD EPYC, Intel Xeon).", "r²SCAN relaxation of the stack in our DFT code, 10 runs (391 atoms): 216 to 434 s each on 16 vCPUs (Intel Xeon)."]}